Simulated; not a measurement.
{"formula": "CrAsS3", "space_group": "Pnma", "property": "phonon spectrum", "method": {"name": "harmonic phonons by finite displacements in r²SCAN+rVV10", "program": "The DFT code for the forces and phonopy 4.13 for the interpolation, with our own scripts for the force constants and sums", "known_error": "In our tests of r²SCAN on magnetic insulators, mostly with a U, the highest optical frequency at Γ, without any longitudinal shift, was typically 1% from the measured one and at worst 35% (17 crystals), and the entropy, which lacks the spins' part, up to 22% too low (4)."}, "notes": ["The force constants are from frozen waves at 8 distinct wavevectors, on a superlattice that is at least 6 Å across.", "The LO–TO splitting is from Born charges and ε∞ found by perturbation theory with PBEsol+U, on the crystal as relaxed in PBEsol+U, with a U of 2.8 eV on Cr, so the longitudinal modes and the highest frequency are less sure than the rest.", "The sums over the modes are given whether or not the crystal survives to each temperature, and leave out anharmonicity, thermal expansion and the spins' part.", "An instability between the calculated wavevectors could be missed, as could a weak one to a uniform strain.", "The Debye temperature is that of a Debye spectrum with the same mean frequency, and can lie far from the usual one, which rests on the sound waves.", "The dispersion's lines are in the reciprocal axes of the conventional cell, and run from Γ up to the wave that doubles the primitive cell. A point with * is interpolated, which is least sure for the lowest branches, and can make a real mode imaginary. At ζ = 0 the longitudinal modes have their shift for that direction. On a superlattice under 10 Å across, a low mode with * can be off by half or more, as one was in our test of HfVGe.", "Wavevectors q are in the reciprocal axes of the conventional cell.", "The remaining notes are on the crystal's structure and ground state.", "Without a U, the gap in r²SCAN+rVV10 of a compound with moments on an open d shell can be several times too narrow.", "r²SCAN+rVV10 can choose the wrong magnetic order, or give one to a crystal that really has none."], "caution": "Some of these results are doubtful; see the notes after them.", "values": {"has_imaginary_modes": false, "highest_frequency_cm-1": 394, "optical_frequencies_at_gamma_cm-1": [46, 48, 52, 58, 71, 73, 79, 79, 91, 103, 106, 114, 119, 128, 131, 132, 142, 177, 179, 190, 197, 225, 226, 247, 249, 249, 256, 258, 265, 267, 267, 268, 270, 273, 274, 300, 302, 306, 306, 313, 314, 314, 316, 317, 323, 333, 341, 342, 343, 352, 356, 370, 373, 374, 374, 385, 393], "frequencies_at_zone_boundary_cm-1": {"q = (0, 0, 1/2)": [30, 30, 31, 31, 38, 38, 75, 75, 76, 76, 88, 88, 109, 109, 117, 117, 132, 132, 135, 135, 179, 179, 194, 194, 226, 226, 248, 248, 253, 253, 263, 263, 268, 268, 268, 268, 272, 272, 302, 302, 306, 306, 312, 312, 315, 315, 324, 324, 338, 338, 342, 342, 354, 354, 371, 371, 376, 376, 394, 394], "q = (1/2, 0, 0)": [32, 32, 50, 50, 57, 57, 62, 62, 64, 64, 92, 92, 93, 93, 114, 114, 129, 129, 135, 135, 170, 170, 196, 196, 234, 234, 245, 245, 255, 255, 260, 260, 266, 266, 270, 270, 285, 285, 297, 297, 305, 305, 316, 316, 317, 317, 323, 323, 333, 333, 350, 350, 361, 361, 365, 365, 377, 377, 390, 390], "q = (1/2, 0, 1/2)": [32, 32, 43, 43, 59, 59, 60, 60, 74, 74, 89, 89, 93, 93, 114, 114, 129, 129, 134, 134, 170, 170, 196, 196, 234, 234, 245, 245, 256, 256, 259, 259, 266, 266, 270, 270, 288, 288, 295, 295, 305, 305, 316, 316, 317, 317, 321, 321, 332, 332, 355, 355, 360, 360, 364, 364, 376, 376, 391, 391], "q = (0, 1/2, 0)": [83, 83, 84, 84, 120, 120, 122, 122, 133, 133, 135, 135, 140, 140, 152, 152, 187, 187, 191, 191, 215, 215, 218, 218, 235, 235, 236, 236, 249, 249, 258, 258, 281, 281, 285, 285, 294, 294, 294, 294, 302, 302, 302, 302, 314, 314, 319, 319, 325, 325, 325, 325, 337, 337, 341, 341, 358, 358, 360, 360], "q = (0, 1/2, 1/2)": [84, 84, 84, 84, 120, 120, 121, 121, 133, 133, 135, 135, 139, 139, 153, 153, 187, 187, 191, 191, 215, 215, 218, 218, 234, 234, 238, 238, 249, 249, 257, 257, 281, 281, 286, 286, 294, 294, 295, 295, 298, 298, 306, 306, 314, 314, 319, 319, 323, 323, 325, 325, 340, 340, 342, 342, 358, 358, 360, 360], "q = (1/2, 1/2, 0)": [84, 84, 84, 84, 125, 125, 125, 125, 130, 130, 130, 130, 145, 145, 145, 145, 185, 185, 185, 185, 217, 217, 217, 217, 241, 241, 241, 241, 255, 255, 255, 255, 283, 283, 283, 283, 295, 295, 295, 295, 301, 301, 301, 301, 315, 315, 315, 315, 327, 327, 327, 327, 339, 339, 339, 339, 360, 360, 360, 360], "q = (1/2, 1/2, 1/2)": [84, 84, 84, 84, 125, 125, 125, 125, 130, 130, 130, 130, 145, 145, 145, 145, 185, 185, 185, 185, 217, 217, 217, 217, 241, 241, 241, 241, 255, 255, 255, 255, 283, 283, 283, 283, 295, 295, 295, 295, 301, 301, 301, 301, 316, 316, 316, 316, 325, 325, 325, 325, 340, 340, 340, 340, 360, 360, 360, 360]}, "dispersion_cm-1": {"(ζ, 0, 0)": {"ζ = 0": [0, 0, 0, 46, 48, 53, 58, 71, 73, 79, 79, 91, 106, 107, 114, 119, 128, 131, 132, 142, 178, 179, 190, 197, 225, 226, 247, 249, 249, 256, 258, 267, 267, 268, 270, 273, 274, 278, 300, 302, 306, 306, 313, 314, 316, 317, 317, 323, 333, 341, 341, 352, 356, 359, 370, 373, 374, 375, 385, 393], "ζ = 1/4*": [22, 31, 34, 39, 44, 53, 63, 69, 74, 78, 83, 83, 103, 107, 113, 117, 125, 130, 130, 140, 174, 174, 193, 198, 229, 230, 246, 248, 250, 256, 259, 264, 267, 267, 270, 272, 278, 283, 298, 301, 306, 306, 314, 316, 316, 317, 320, 327, 332, 334, 346, 353, 357, 361, 367, 368, 376, 377, 387, 392], "ζ = 1/2": [32, 32, 50, 50, 57, 57, 62, 62, 64, 64, 92, 92, 93, 93, 114, 114, 129, 129, 135, 135, 170, 170, 196, 196, 234, 234, 245, 245, 255, 255, 260, 260, 266, 266, 270, 270, 285, 285, 297, 297, 305, 305, 316, 316, 317, 317, 323, 323, 333, 333, 350, 350, 361, 361, 365, 365, 377, 377, 390, 390]}, "(0, ζ, 0)": {"ζ = 0": [0, 0, 0, 46, 48, 52, 58, 71, 73, 79, 79, 91, 103, 106, 114, 125, 128, 131, 132, 142, 177, 179, 190, 197, 225, 240, 247, 249, 249, 256, 258, 265, 267, 268, 270, 273, 274, 288, 300, 302, 306, 306, 313, 314, 314, 317, 323, 333, 340, 341, 341, 343, 352, 356, 370, 373, 373, 374, 385, 393], "ζ = 1/4*": [41, 55, 55, 63, 71, 72, 92, 95, 103, 111, 132, 133, 137, 141, 142, 144, 163, 166, 172, 178, 194, 195, 195, 196, 232, 237, 243, 246, 248, 258, 261, 261, 280, 280, 284, 286, 286, 287, 287, 292, 311, 314, 315, 317, 320, 322, 322, 325, 331, 334, 334, 335, 341, 345, 346, 349, 349, 355, 370, 378], "ζ = 1/2": [83, 83, 84, 84, 120, 120, 122, 122, 133, 133, 135, 135, 140, 140, 152, 152, 187, 187, 191, 191, 215, 215, 218, 218, 235, 235, 236, 236, 249, 249, 258, 258, 281, 281, 285, 285, 294, 294, 294, 294, 302, 302, 302, 302, 314, 314, 319, 319, 325, 325, 325, 325, 337, 337, 341, 341, 358, 358, 360, 360]}, "(0, 0, ζ)": {"ζ = 0": [0, 0, 0, 46, 48, 52, 71, 73, 79, 79, 91, 98, 103, 106, 114, 119, 128, 131, 132, 142, 177, 182, 190, 197, 225, 226, 247, 249, 249, 256, 258, 265, 267, 267, 268, 270, 273, 275, 300, 302, 306, 306, 313, 314, 314, 316, 317, 330, 333, 341, 342, 343, 352, 356, 370, 373, 373, 377, 393, 393], "ζ = 1/4*": [16, 16, 20, 41, 43, 49, 73, 74, 78, 78, 87, 94, 103, 111, 115, 118, 130, 131, 132, 140, 177, 181, 191, 196, 225, 226, 247, 249, 250, 255, 260, 265, 266, 267, 268, 271, 272, 273, 301, 302, 306, 306, 311, 314, 315, 316, 318, 328, 334, 340, 342, 343, 353, 355, 370, 372, 375, 376, 393, 393], "ζ = 1/2": [30, 30, 31, 31, 38, 38, 75, 75, 76, 76, 88, 88, 109, 109, 117, 117, 132, 132, 135, 135, 179, 179, 194, 194, 226, 226, 248, 248, 253, 253, 263, 263, 268, 268, 268, 268, 272, 272, 302, 302, 306, 306, 312, 312, 315, 315, 324, 324, 338, 338, 342, 342, 354, 354, 371, 371, 376, 376, 394, 394]}}, "density_of_states": {"bin_width_cm-1": 20, "percent_of_modes": [0, 1, 3, 4, 6, 4, 5, 5, 3, 5, 3, 3, 9, 6, 9, 10, 11, 8, 4, 1]}, "mean_frequency_cm-1": 233, "mean_frequency_by_element_cm-1": {"Cr": 234, "As": 149, "S": 261}, "debye_temperature_of_the_mean_frequency_K": 447, "widest_gap_cm-1": 0, "zero_point_energy_meV_per_atom": 43.3, "vibrational_free_energy_meV_per_atom": {"50 K": 43, "100 K": 40, "200 K": 27, "298 K": 3, "600 K": -109, "1000 K": -316}, "vibrational_entropy_J_per_K_mol_atoms": {"50 K": 2.4, "100 K": 7.7, "200 K": 18.5, "298 K": 26.8, "600 K": 43.2, "1000 K": 55.7}, "isochoric_heat_capacity_J_per_K_mol_atoms": {"50 K": 4.5, "100 K": 11.4, "200 K": 19.4, "298 K": 22.1, "600 K": 24.2, "1000 K": 24.7}, "isochoric_specific_heat_at_298_K_J_per_g_K": 0.496, "mean_on_site_force_constant_N_per_m": {"Cr": 196, "As": 139, "S": 142}, "rms_displacement_along_one_axis_at_298_K_Å": {"Cr": 0.091, "As": 0.124, "S": 0.102}, "rms_displacement_along_one_axis_at_0_K_Å": {"Cr": 0.043, "As": 0.048, "S": 0.051}, "rms_displacement_by_axis_at_298_K_Å": {"Cr": {"a": 0.101, "b": 0.074, "c": 0.096}, "As": {"a": 0.122, "b": 0.095, "c": 0.149}, "S": {"a": 0.116, "b": 0.083, "c": 0.105}}}, "structure": {"cell": {"a": 8.727, "b": 3.484, "c": 12.791}, "sites": [["Cr", "4c", 0.1461, 0.25, 0.0436], ["As", "4c", 0.05, 0.25, 0.6484], ["S", "4c", 0.006, 0.25, 0.887], ["S", "4c", 0.1729, 0.25, 0.4882], ["S", "4c", 0.2898, 0.25, 0.2061]], "relaxed_in": "r²SCAN+rVV10", "starting_structure": "a calculated one from the Alexandria database"}, "ground_state": {"method": "r²SCAN+rVV10", "program": "dft", "energy_above_hull_meV_per_atom": 2, "magnetic_order": "antiferromagnetic", "kind_of_order_is_decided_in_this_method": false}, "notes_on_the_results": {"notes": ["The optical frequencies at Γ are without the shift of the longitudinal modes, which takes none above the highest.", "The zone's boundary is listed only where a wave doubles the cell. The softest mode there has 42% of its kinetic energy on S, 35% on As and 24% on Cr, and moves the atoms mostly along a.", "The spectrum has no gap wider than 6 cm⁻¹.", "The displacements are rough, since they rest on long waves that slide layers, chains or molecules past one another.", "The forces are those of its calculated antiferromagnetic order at 0 K.", "The remaining notes are on the crystal's structure and ground state.", "Against the structure on which the magnetic orders were first compared, the lowest one's relaxation strains the crystal by up to 2.1% and shifts atoms by up to 0.07 Å."]}, "run_times": {"this_property": ["r²SCAN+rVV10 single point, 83 runs (spin-polarised): from 23 s (20 atoms, 64 k-points) to 2.6 min (40 atoms, 32 k-points) on 16 vCPUs, summing to 96 min.", "PBEsol+U single point (20 atoms, 32 k-points, spin-polarised): 41 s on 4 vCPUs (Intel Xeon).", "PBEsol+U relaxation, 2 runs (20 atoms, spin-polarised): 49 s (165 k-points, 2 steps) and 66 s (60 k-points, 9 steps) on 16 vCPUs (Intel Xeon).", "PBEsol+U single point with band energies, 3 runs (20 atoms, 165 k-points, spin-polarised): from 30 s (bands at 8 k-points) to 37 s (bands at 12 k-points) on 16 vCPUs (Intel Xeon), summing to 1.7 min.", "PBEsol+U DFPT permittivity and Born charges with their ground state (20 atoms, 60 k-points, further k-points of its own for the field's response, spin-polarised): 3.1 min on 16 vCPUs (Intel Xeon).", "phonopy, phonon spectrum and thermal properties from given force constants (20 atoms): 3 s on 4 vCPUs (AMD EPYC).", "phonopy, phonon density of states from given force constants (20 atoms): 2 s on 4 vCPUs (AMD EPYC).", "phonopy, phonon dispersion from given force constants (20 atoms): 2 s on 4 vCPUs (AMD EPYC).", "Together these used 28 vCPU-hours."]}}